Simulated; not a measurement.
{"formula": "NiTa3S6", "space_group": "P6_322", "property": "magnetocrystalline anisotropy and orbital moments", "method": {"name": "r²SCAN with spin–orbit coupling, in the projected form, by second variation, summed by tetrahedra, without the spins' canting", "program": "dft", "known_error": "On 20 ferromagnetic metals in our tests, given their measured structures and orders, it had the measured easy direction for 16 and the anisotropy constant within a factor of two for 10, but another order can reverse its sign. r²SCAN has no unique form for spins that can tilt. On 60 random magnets with small cells, in the DFT code but with smearing, older PAW data and coarser k-meshes, the spin–orbit part in its multicollinear form, which we trust less, differed from the projected form's by a median of 21%, and had the other sign for 6."}, "notes": ["With so heavy an element, second variation can be a third off a self-consistent result.", "The anisotropy is for 0 K, and includes the dipolar energy. We haven't tested the orbital moments against measurements.", "The remaining notes are on the crystal's structure and ground state.", "Without a U, r²SCAN can turn an insulating sulfide or selenide with moments into a metal, as r²SCAN did GaV₄S₈ in our tests, though most such metals had no gap in HSE06 either.", "r²SCAN can give a metal moments that are too large, or that the real one lacks, and can choose the wrong order."], "values": {"anisotropy_constant_MJ_per_m3": -0.13, "anisotropy_energy_meV_per_magnetic_atom": -0.14, "easy_plane_at_right_angles_to": "c", "direction_is_clear_of_the_k_point_error": false, "orbital_moments_μB": {"spins along c": {"Ni": 0.067}, "spins along a": {"Ni": 0.064}}}, "structure": {"cell": {"a": 5.768, "c": 12.02}, "sites": [["Ni", "2c", "1/3", "2/3", 0.25], ["Ta", "2a", 0, 0, 0], ["Ta", "4f", "1/3", "2/3", 0.5028], ["S", "12i", -0.0005, 0.3324, 0.8703]], "relaxed_in": "r²SCAN", "starting_structure": "a calculated one from the Materials Cloud three-dimensional crystals database, as copied in the data set Massive Atomic Diversity"}, "ground_state": {"method": "r²SCAN", "program": "dft", "energy_above_hull_meV_per_atom": 0, "magnetic_order": "antiferromagnetic"}, "notes_on_the_results": {"notes": ["In the calculated order, spins are parallel out to 5.77 Å, and opposed in all of the Ni–Ni pairs at 6.87 Å and in all at 8.97 Å. The real crystal's pattern can be another.", "Spin–orbit coupling is added to the collinear state by second variation. In r²SCAN the spin moments within atomic spheres are Ni ±1.21, S ±0.04 μB.", "The spins come out lying in the plane at right angles to c. Along c they cost 0.138 meV per magnetic atom more, so K = −0.128 MJ/m³, to within about 0.120 from the k-points and how they are summed. K is too near its error, so which direction is easier isn't settled.", "In meV per magnetic atom, the energy along a less that along c is made of −0.150 from spin–orbit coupling in second variation with smearing, +0.016 from removing the smearing and −0.005 from the dipolar fields between the atoms (without a sample's shape). Half the change in each element's spin–orbit energy is Ni −0.081, Ta −0.029, S +0.014. That splits what two elements cause together equally between them, and would add up to the first part if second order were exact. Here the shares add up to −0.096, which is far from it, so they are at best a rough guide to which element causes the anisotropy.", "Orbital moments are means over a site's atoms, projected on orthogonalised (Löwdin) atomic orbitals, in second variation, and positive where parallel to the atom's spin.", "The dipolar part is summed over the spin density of the run without spin–orbit coupling. It leaves out each atom's field on itself, taking an atom to be all the points that lie nearest to it.", "In its projected form, r²SCAN sees the spin density only along the direction that is being tested, so a tilt of the spins away from that direction has no exchange field. Symmetry lets the spins cant when they lie along some of these directions. The projected form leaves out the energy of that canting, which can exceed the whole anisotropy, and reverse its sign.", "The finest k-mesh has 3,969 points. The directions' energies are summed on it by tetrahedra, which have no smearing but converge more slowly with the k-mesh. The density, the spin and orbital moments and the elements' shares have a Gaussian smearing of 0.1 eV. The PAW data and the cutoff, of 528 eV, are the defaults of the DFT code."]}, "run_times": {"this_property": ["r²SCAN single point (20 atoms, 147 k-points, spin-polarised): 44 s on 8 vCPUs (Intel Xeon).", "NumPy and SciPy, dipolar sum over the spin density: 11 s on 8 vCPUs (Intel Xeon).", "r²SCAN single point with force-theorem magnetic anisotropy, continued from the converged state, 2 runs (20 atoms, 147 k-points, spin-polarised): 6.7 min (1,176-point k-mesh for the non-self-consistent bands) and 16 min (3,969-point k-mesh for the non-self-consistent bands) on 8 vCPUs (Intel Xeon).", "Together these used 3.2 vCPU-hours."]}}